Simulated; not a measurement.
{"formula": "ScPtCuAl", "space_group": "F-43m", "property": "optical response and colour of a metal", "method": {"name": "r²SCAN", "program": "dft", "known_error": "In our tests on 21 metals, its reflectance near 633 nm missed the measured one by 4 percentage points in the median, but by 19 to 28 in copper, TiN and AuAl₂, and in an earlier test by 38 in VN."}, "notes": ["The spectrum is that of independent particles, without local fields or spin–orbit coupling. The free electrons' damping isn't calculated, but taken as 0.1 eV. The transitions between bands are smeared by 0.1 eV, and their lifetimes, which would smooth peaks and dips, are left out.", "A reflectance is a flat surface's at normal incidence, and the colour is that of its mirror reflection in daylight. They and ε are means over polarisations. The film is free-standing and has that mean ε, and the sunlight is AM1.5G. The sphere is far smaller than the wavelength, and a value for a range is a mean over photon energy. The dip is the lowest clear local minimum from 390 to 750 nm, and its place is only rough.", "r²SCAN puts the filled d bands of Cu too high, so any transitions from them begin too low, in a true metal by some tenths of an eV.", "The lowest plasmon is taken as the first energy at which ε₁ rises through zero with an ε₂ under 2, or under 5 if that zero is sharp. The strongest peak of energy loss can lie far higher. Over 8 eV ε₁ often grazes zero, so the plasmon can be many eV wide, and another zero could have counted. Its energy hasn't been tested against measurement."], "structure": {"cell": {"a": 6.265}, "sites": [["Sc", "4a", 0, 0, 0], ["Pt", "4c", 0.25, 0.25, 0.25], ["Cu", "4d", 0.75, 0.75, 0.75], ["Al", "4b", 0.5, 0.5, 0.5]], "relaxed_in": "r²SCAN", "starting_structure": "a calculated one from the Open Quantum Materials Database"}, "values": {"unscreened_plasma_energy_of_free_electrons_eV": 5.26, "lowest_plasmon_eV": 15.04, "interband_onset_eV": null, "reflectance_percent": {"450 nm": 35, "550 nm": 47, "633 nm": 65, "650 nm": 66}, "permittivity_at_633_nm": {"ε1": -8.7, "ε2": 10}, "dip_in_reflectance": {"wavelength_nm": 400, "reflectance_percent": 32}, "interband_ε2": {"0.5 eV": 60, "0.75 eV": 14, "1 eV": 4.4, "1.25 eV": 40, "1.5 eV": 31, "2 eV": 9.3, "3 eV": 7.9, "5 eV": 9.0}, "plasmonic_quality_−ε1/ε2_at_633_nm": 0.84, "colour_CIELAB": {"L*": 75, "a*": 12, "b*": 17, "C*": 21}, "sunlight_absorbed_by_an_opaque_piece_percent": 41, "daylight_through_a_10_nm_film_percent": 47, "absorption_of_a_small_sphere_in_water_um2_per_um3": {"400 to 700 nm": 24, "700 to 1350 nm": 5.1}, "mean_interband_ε2_from_800_to_2500_nm": 26}, "ground_state": {"method": "r²SCAN", "program": "dft", "energy_above_hull_meV_per_atom": 70, "magnetic_order": "none"}, "notes_on_the_results": {"notes": ["The mean ε₁ first rises through zero at 1.04 eV, but with an ε₂ of 7.5 that is too damped to count as a plasmon. The lowest zero that is sharp, or has little loss, is the plasmon at 15.04 eV.", "Up to 8 eV, the mean ε₂ of the transitions between bands has local peaks of 49 at 1.4 eV and 12 at 4.2 eV. It is already over 1 at 0.3 eV, the lowest energy that is looked at, so no onset is given. A clear window, in which it stays under 1 just above the plasmon, is looked for only where the plasmon lies under 5 eV.", "Between 0.5 and 5 eV, a small sphere of it in water absorbs with its most prominent peak at 2.28 eV, where its cross-section for each volume is 35 μm² per μm³ and ε is −2.3 + 6.8i. By 5 eV that cross-section has risen further, to 45. The sphere's plasmon needs ε₁ near −3.5 and a small ε₂."]}, "run_times": {"this_property": ["r²SCAN single point with independent-particle optics (4 atoms, 1,024 k-points, 57 bands, k·p interpolation between the k-points): 29 s on 4 vCPUs (AMD EPYC)."]}}